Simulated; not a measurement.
{"reaction": "Si(NMe2)(OiPr)3 → Si(OiPr)3 + NMe2", "what": "Loss of NMe2 from (dimethylamino)triisopropoxysilane as a radical, in the gas", "ligands": {"NMe2": "dimethylamido", "OiPr": "isopropoxo"}, "about": "Each species is calculated as one uncharged molecule in vacuum, in its lowest form found, whatever its form in a real solid, liquid or vapour. Molecules are chosen to fill series, and some have never been made.", "series": ["Loss of NMe2 from M(NMe2)(OiPr)3 as a radical, in the gas", "Loss of X from Si(OiPr)3X as a radical, in the gas", "Loss of NMe2 from Si(NMe2)Z3 as a radical, in the gas", "Loss of NMe2 from Si(NMe2)ₙ(OiPr)₄₋ₙ as a radical, in the gas"], "method": {"program": "The DFT code, in Gaussian basis sets, with all electrons and scalar relativity (X2C).", "structures": "Shapes, conformers and spins were searched with the learned potential OrbMol-v2. The lowest few of each spin were then relaxed in PBE0-D3(BJ), which also gave the harmonic vibrations. That used x2c-TZVPPall on C and H, and the energies' basis on other atoms.", "energies": "Single points on those structures, each with a search for lower electronic states, in x2c-TZVPPall (quadruple zeta from K on) with added diffuse functions, and with no counterpoise correction. Open shells are unrestricted, and so is a singlet where that lowers it. Each species has the spin that is lowest in ωB97M-V, which is the main method. ωB97M(2) is a double hybrid.", "CCSD(T)": "On restricted Hartree–Fock orbitals, in x2c-TZVPPall, plus MP2's change on going to x2c-QZVPPall with added diffuse functions. Hf to Hg instead have cc-pwCVTZ-PP and cc-pwCVQZ-PP, with core potentials. The valence is correlated, with any shells just under it, and the rest is frozen. It isn't extrapolated to a complete basis.", "thermal_terms": "An ideal gas at 1 bar, of rigid rotors with PBE0-D3(BJ)'s unscaled harmonic vibrations. The entropy of modes under about 100 cm⁻¹ is damped by Grimme's formula. Only one conformer counts, so entropies and free energies of floppy molecules are rough. All the methods share these terms, and the spin–orbit shift.", "charges_and_bond_orders": "Intrinsic charges and spin populations come from the DFT code's own form of intrinsic atomic orbitals, and bond orders are Wiberg–Mayer indices in similar orbitals.", "spin_orbit_coupling": "Only degenerate radicals' first-order lowering is counted, from their PBE0 orbitals, or for a free atom from the DFT code's built-in PBE atom."}, "check_against_measurements": "This reaction counts as unchecked, as the check had too few cases like it. On 36 measured main-group bond enthalpies (nearly all to H, halogens or alkyls, and none of them to Ga or In), ωB97M-V is off by a mean of 10 kJ/mol (3.1%), and passes the marks that were set beforehand.", "check_of_the_search": "Of 139 random reactions that were searched again, with 2.5 times the effort and other random starts, 0 of 263 species and 2 of 32 saddles came out over 4 kJ/mol lower. The largest fall in a barrier was 41 kJ/mol (13%). The reaction enthalpies moved by a mean of 0.1 kJ/mol (0.04%). That leaves out 1 whose repeat hadn't ended.", "products_less_reactants": {"enthalpy_at_298_K_kJ_per_mol": {"ωB97M-V": 440.9, "PBE0-D3(BJ)": 409.7, "r²SCAN-D4": 394.2, "ωB97M(2)": 437.7, "CCSD(T)": 437.2}, "agreement": "The 5 values agree on its sign. They span 47 kJ/mol, or 11% of ωB97M-V's.", "its_parts_kJ_per_mol": {"ωB97M-V electronic energy": 455.9, "spin–orbit shift": 0.0, "PBE0-D3(BJ) zero-point energy": -18.2, "heating to 298 K": 3.2}, "PBE0-D3(BJ)_entropy_at_298_K_J_per_mol_K": 208, "ωB97M-V_Gibbs_energy_at_1_bar_kJ_per_mol": {"298 K": 379, "500 K": 336, "700 K": 295}, "D3(BJ)_dispersion's_part_of_PBE0's_value_kJ_per_mol": 21.4}, "the_broken_bond_in_PBE0-D3(BJ)": {"ligand": "NMe2", "distances_Å": {"Si–N": 1.703}, "bond_order": 0.83, "relaxed_force_constant_N_per_m": 448, "ligand's_intrinsic_charge_e": -0.36, "ligand's_Bader_charge_e": -0.78, "electronic_energy_to_part_the_unrelaxed_fragments_kJ_per_mol": 428, "their_relaxation_afterwards_kJ_per_mol": {"the rest": -3, "the ligand": -1}}, "ceilings_on_the_rate": {"method": "A rough ceiling, as no path was searched: the equilibrium constant, times the rate at which the two products would rejoin if every collision of hard spheres 5 Å across did so, and at most kT/h. A barrier to rejoining, a change of spin or the need to line up makes the real rate lower, perhaps by powers of ten. It's the forward rate alone, in the high-pressure limit, so a small molecule at a reactor's pressure can be far slower, and a surface far faster. The rates aren't checked against measurements, and an error of 10 kJ/mol changes one 8-fold at 300 °C. The methods share their entropies, whose error can be tenfold too, and isn't in the spread.", "200 °C": {"log10_of_the_rate_per_s": {"ωB97M-V": -28.0, "PBE0-D3(BJ)": -24.5, "r²SCAN-D4": -22.8, "ωB97M(2)": -27.6, "CCSD(T)": -27.6}, "spread_across_methods_in_powers_of_ten": 5.2, "in_ωB97M-V": {"set_by": "the products' parting", "ΔH_kJ_per_mol": 440, "log10_of_the_prefactor_of_exp(−ΔH/RT)_per_s": 20.6}}, "300 °C": {"log10_of_the_rate_per_s": {"ωB97M-V": -19.5, "PBE0-D3(BJ)": -16.7, "r²SCAN-D4": -15.2, "ωB97M(2)": -19.2, "CCSD(T)": -19.2}, "spread_across_methods_in_powers_of_ten": 4.3, "in_ωB97M-V": {"set_by": "the products' parting", "ΔH_kJ_per_mol": 439, "log10_of_the_prefactor_of_exp(−ΔH/RT)_per_s": 20.5}}, "400 °C": {"log10_of_the_rate_per_s": {"ωB97M-V": -13.6, "PBE0-D3(BJ)": -11.2, "r²SCAN-D4": -9.9, "ωB97M(2)": -13.3, "CCSD(T)": -13.3}, "spread_across_methods_in_powers_of_ten": 3.6, "in_ωB97M-V": {"set_by": "the products' parting", "ΔH_kJ_per_mol": 438, "log10_of_the_prefactor_of_exp(−ΔH/RT)_per_s": 20.4}}}, "species": [{"species": "Si(NMe2)(OiPr)3", "name": "(dimethylamino)triisopropoxysilane", "formula": "C11H27NO3Si", "spin": "singlet", "starts_relaxed": {"by the learned potential": 48, "by DFT, until clearly higher": 2}, "in_PBE0-D3(BJ)": {"bonds_to_the_centre": [{"ligand": "NMe2", "count": 1, "distances_Å": {"Si–N": 1.703}, "bond_order": 0.83, "relaxed_force_constant_N_per_m": 448, "ligand's_intrinsic_charge_e": -0.36}, {"ligand": "OiPr", "count": 3, "distances_Å": {"Si–O": 1.634}, "bond_order": 0.75, "relaxed_force_constant_N_per_m": 471, "ligand's_intrinsic_charge_e": -0.46}], "angles_degrees": {"N–Si–O": [106, 108, 117], "O–Si–O": [105, 116]}, "centre's_charge_e": {"intrinsic": 1.72, "Bader": 3.24}, "dipole_moment_D": 0.78, "highest_filled_level_eV": -6.32, "orbital_gap_eV": 6.1, "zero_point_energy_kJ_per_mol": 1000.8, "entropy_at_298_K_J_per_mol_K": 641, "strongest_harmonic_infrared_bands_[cm⁻¹,km/mol]": [[1036, 174], [1076, 504], [1160, 408], [2983, 185], [3130, 157]], "atoms_Å": "Si 0.000 0.000 0.000; C 0.022 -1.987 -1.916; N 0.101 -0.583 -1.597; C 0.622 0.216 -2.677; H 1.010 -2.414 -2.139; H -0.412 -2.539 -1.083; H -0.612 -2.148 -2.796; H 0.682 1.266 -2.388; H -0.020 0.145 -3.564; H 1.629 -0.106 -2.979; C 3.044 1.303 1.925; C 2.522 0.747 0.619; C 3.543 -0.117 -0.092; O 1.364 -0.026 0.899; H 2.285 1.922 2.405; H 3.935 1.911 1.760; H 3.301 0.486 2.602; H 2.246 1.588 -0.031; H 3.133 -0.514 -1.022; H 3.827 -0.959 0.543; H 4.441 0.458 -0.328; C -1.507 -0.150 2.989; C -1.012 -1.312 2.153; C -1.850 -2.556 2.343; O -1.046 -0.981 0.768; H -2.542 0.089 2.734; H -0.896 0.738 2.819; H -1.462 -0.399 4.051; H 0.026 -1.527 2.429; H -2.885 -2.362 2.055; H -1.470 -3.373 1.729; H -1.835 -2.873 3.388; C -1.191 3.518 -1.191; C -1.532 2.100 -0.787; C -2.787 2.030 0.058; O -0.426 1.577 -0.064; H -0.283 3.541 -1.797; H -1.023 4.130 -0.302; H -2.003 3.961 -1.769; H -1.683 1.496 -1.691; H -3.014 0.997 0.324; H -3.639 2.443 -0.486; H -2.653 2.602 0.978"}}, {"species": "Si(OiPr)3", "name": "triisopropoxosilicon", "formula": "C9H21O3Si", "spin": "doublet", "⟨S²⟩_in_ωB97M-V": 0.751, "starts_relaxed": {"by the learned potential": 48, "by DFT, until clearly higher": 2}, "in_PBE0-D3(BJ)": {"bonds_to_the_centre": [{"ligand": "OiPr", "count": 2, "distances_Å": {"Si–O": 1.631}, "bond_order": 0.83, "relaxed_force_constant_N_per_m": 456, "ligand's_intrinsic_charge_e": -0.44}, {"ligand": "OiPr", "count": 1, "distances_Å": {"Si–O": 1.644}, "bond_order": 0.82, "relaxed_force_constant_N_per_m": 430, "ligand's_intrinsic_charge_e": -0.45}], "angles_degrees": {"O–Si–O": [106, 107, 114]}, "centre's_charge_e": {"intrinsic": 1.32, "Bader": 2.46}, "centre's_intrinsic_spin_population": 0.76, "dipole_moment_D": 1.22, "highest_filled_level_eV": -5.6, "orbital_gap_eV": 3.92, "zero_point_energy_kJ_per_mol": 779.8, "entropy_at_298_K_J_per_mol_K": 569, "strongest_harmonic_infrared_bands_[cm⁻¹,km/mol]": [[1043, 160], [1059, 613], [1147, 404], [3050, 110], [3134, 193]], "atoms_Å": "Si 0.000 0.000 0.000; C -2.018 -2.188 -1.546; C -0.788 -2.522 -0.727; C -0.916 -3.841 -0.002; O -0.560 -1.510 0.259; H -1.899 -1.229 -2.053; H -2.898 -2.132 -0.903; H -2.190 -2.955 -2.303; H 0.083 -2.554 -1.390; H -0.021 -4.043 0.587; H -1.774 -3.819 0.673; H -1.056 -4.657 -0.714; C -2.377 3.062 0.481; C -2.051 1.623 0.810; C -3.286 0.749 0.880; O -1.171 1.136 -0.201; H -3.037 3.490 1.238; H -2.877 3.121 -0.487; H -1.467 3.661 0.435; H -1.534 1.587 1.777; H -3.804 0.754 -0.081; H -3.017 -0.280 1.122; H -3.972 1.117 1.645; C 0.258 1.283 -3.306; C 1.233 1.107 -2.162; C 2.656 0.901 -2.631; O 0.850 -0.035 -1.397; H 0.266 0.397 -3.944; H -0.752 1.431 -2.923; H 0.530 2.149 -3.913; H 1.191 1.997 -1.523; H 2.995 1.759 -3.215; H 2.718 0.009 -3.258; H 3.327 0.771 -1.782"}}, {"species": "NMe2", "name": "dimethylaminyl radical", "formula": "C2H6N", "smiles": "C[N]C", "spin": "doublet", "⟨S²⟩_in_ωB97M-V": 0.754}], "run_times": ["search over shapes, conformers and spins, with the learned potential OrbMol-v2, 3 runs (9 to 43 atoms): 11 to 292 s each on 4 vCPUs (AMD EPYC).", "PBE0-D3(BJ) relaxations and vibrations, in the DFT code, 2 runs (34 to 43 atoms): 269 to 418 s each on 16 vCPUs (AMD EPYC).", "single points in four functionals, with PBE0's charges and bond orders, in the DFT code, 2 runs (34 to 43 atoms): 139 to 358 s each on 16 vCPUs (AMD EPYC).", "PBE0-D3(BJ) relaxations and vibrations, in the DFT code (9 atoms): 16 s on 4 vCPUs (AMD EPYC).", "single points in four functionals, with PBE0's charges and bond orders, in the DFT code (9 atoms): 31 s on 4 vCPUs (AMD EPYC).", "CCSD(T) in a triple-zeta basis, and MP2 in a quadruple-zeta one, in the DFT code, 2 runs (34 to 43 atoms): 130 to 165 s each on one H200.", "CCSD(T) in a triple-zeta basis, and MP2 in a quadruple-zeta one, in the DFT code (9 atoms): 28 s on 8 vCPUs (AMD EPYC).", "PBE0-D3(BJ) single points of the two unrelaxed fragments, in the DFT code (34 atoms): 14 s on 16 vCPUs (AMD EPYC)."]}